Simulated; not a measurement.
{"formula": "ZnGeP2", "space_group": "I-42d", "property": "the elastic constants, and the bulk, shear and Young's moduli", "method": {"name": "small strains, starting from the crystal as relaxed in PBE", "program": "our DFT code", "run_in": "PBE", "as_run": ["Our DFT code strained the relaxed crystal, in PBE."], "in_general": "The cell is strained slightly along each independent direction, its atoms are relaxed, and the elastic constants are read from the stresses, in the ground state's own method and magnetic order. The moduli are Hill's means for a dense polycrystal at 0 K. They say how a perfect crystal gives at first, and nothing of when it yields or breaks. Our DFT code, VASP or ABINIT gives the forces and stresses, and our own scripts fit the constants to them. Outside our DFT code they also relax the atoms, and they correct VASP's stress for its cutoff."}, "notes": ["Our DFT code strained the relaxed crystal, in PBE."], "values": {"bulk_modulus_in_GPa": 74, "shear_modulus_in_GPa": 49, "Young's_modulus_in_GPa": 120}, "structure": {"cell": {"a": 5.5, "c": 10.842}, "sites": [["Zn", "4a", 0, 0, 0], ["Ge", "4b", 0, 0, 0.5], ["P", "8d", 0.2534, 0.25, 0.125]], "relaxed_in": "PBE", "starting_structure": "a measured one from the Crystallography Open Database"}, "notes_on_the_results": {"notes": ["Elastic constants in GPa (atoms relaxed under strains of about 1%, x along a and y in the plane of a and b): C₁₁ = 120, C₁₂ = 50.7, C₁₃ = 52.2, C₃₃ = 119, C₄₄ = 62.8, C₆₆ = 61.8.", "A polycrystal, by Hill's mean: bulk modulus 74.4 GPa, shear modulus 48.9 GPa, Young's modulus 120 GPa, Poisson's ratio 0.23."]}, "run_times": {"this_calculation": ["Our DFT code, PBE relaxation in a fixed cell for the elastic constants, 4 runs (8 atoms, 147 k-points, 5 steps): 21 to 37 s each on 4 vCPUs (AMD EPYC), summing to 1.9 min."]}}